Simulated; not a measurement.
{"formula": "KBeVTe3", "space_group": "P2_1/m", "property": "Bader charges", "method": {"name": "r²SCAN+rVV10, with Bader's analysis of the density", "program": "our DFT code", "known_error": "In our tests on over 100 crystals, our DFT code's and VASP's mean charges of an element differed by 0.01 e in the median, and by about 0.3 e at most, in perchlorates, where our DFT code's match a calculation with all the electrons."}, "notes": ["Sites are numbered by element in the order of the structure's list, and are given only where an element's atoms differ by 0.05 e or more.", "A Bader charge is not an oxidation state: in a salt it's usually smaller, and in an alloy it also counts how the atoms share the space.", "Our own script averages the atoms' charges, and gives any maximum of the density on a bond between two like atoms of a non-metal or metalloid to those atoms.", "The values leave out spin–orbit coupling.", "The remaining notes are on the crystal's structure and ground state.", "Without a U, the gap in r²SCAN+rVV10 of a compound with moments on an open d shell can be several times too narrow.", "With spin–orbit coupling a gap in r²SCAN+rVV10 is usually too narrow, so it needn't be nearer the real one than the gap without.", "r²SCAN+rVV10 can choose the wrong magnetic order, or give one to a crystal that really has none."], "caution": "The crystal's structure or ground state is in some doubt; see the notes after the results.", "structure": {"cell": {"a": 9.393, "b": 4.025, "c": 9.726, "beta": 112.5}, "sites": [["K", "2e", 0.1878, 0.25, 0.2334], ["Be", "2e", 0.0784, 0.25, 0.5939], ["V", "2e", 0.6412, 0.25, 0.1238], ["Te", "2e", 0.1422, 0.25, 0.8578], ["Te", "2e", 0.5361, 0.25, 0.8285], ["Te", "2e", 0.7916, 0.25, 0.4565]], "relaxed_in": "r²SCAN+rVV10", "starting_structure": "a calculated one from the Alexandria database"}, "values": {"mean_charges_e": {"K": 0.8, "Be": 1.55, "V": 1.18, "Te": -1.18}, "charges_of_unlike_sites_e": {"Te1": -1.19, "Te2": -0.89, "Te3": -1.46}, "mean_basin_volumes_Å3": {"K": 22.0, "Be": 3.0, "V": 12.3, "Te": 43.1}}, "ground_state": {"method": "r²SCAN+rVV10", "program": "our DFT code", "energy_above_hull_meV_per_atom": 21, "magnetic_order": "ferromagnetic", "kind_of_order_is_decided_in_this_method": false}, "notes_on_the_results": {"notes": ["The remaining notes are on the crystal's structure and ground state.", "The magnetic order is undecided, since the lowest states are too close to rank with confidence.", "The gap depends on the order: in r²SCAN+rVV10 and on the same k-points, another state, with opposed spins and no net moment, has a gap that is 0.06 eV wider."]}, "run_times": {"this_property": ["Our DFT code, r²SCAN+rVV10 single point with Bader charges (12 atoms, 120 k-points, spin-polarised): 62 s on 16 vCPUs (Intel Xeon)."]}}